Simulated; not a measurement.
{"material": "amorphous Hf₀.₆Dy₀.₄O₁.₈ on 4H-SiC", "family": "amorphous insulators on GaN and silicon carbide", "design": {"channel": "4H-SiC", "host": "Hf", "guest": "Dy", "share": 0.4, "nitrogen": 0}, "what": "one periodic stack of partly crystallised Hf₀.₆Dy₀.₄O₁.₈ and 4H-SiC(0001), with two interfaces", "formula": "Dy14Hf21C120H24O75Si120", "method": "Quenched from the melt with the learned potential PET-MAD, and partly relaxed in r²SCAN (our DFT code) with the channel's inner planes held. The barriers use this stack's line-up, HSE06 edges for the channel, and dielectric-dependent PBE0 edges for the vibrating glass. The channel is two mirrored halves, whose backs are capped with hydrogen and face each other across a gap.", "check_against_measurements": {"summary": "Barriers for holes were compared with 18 photoemission values from three groups, mostly of simple oxides on GaN. A change of insulator within one group's values was 0.63 eV off, against 1.03 eV for predicting no change, but among the metal oxides alone it was hardly better than predicting no change. Barriers for electrons failed the same check (1.6 eV off, no better than no change), and oxynitrides, the interface's own dipole and the other properties are unchecked.", "properties": {"barrier for holes": {"bar": "missed, with an error in a change of 0.63 eV, where 0.5 was allowed and predicting no change gives 1.03", "least_change_taken_as_resolved": "0.65 eV"}}, "failed": {"barrier for electrons": "an error in a change of 1.63 eV, against a bar of 0.50 and 1.60 for predicting no change"}}, "known_limit": "Against 12 measured cases on GaN and SiC, ten of this method's conduction edges were within about 0.8 eV, as often high as low. MgO's was about 3 eV too low, and that of an oxide of Al and Ti 1.5 eV too high. So a change in the barrier for electrons between insulators was no better than predicting none. Where our DFT code holds a lanthanide's 4f shell in the core, it uses pslibrary's PAW files with an added f projector. That projector was set by agreement with VASP, so a repeat in VASP isn't wholly independent.", "caveats": ["The learned potential treated Dy as Y. DFT has Dy with its 4f shell in the core, so the edges leave out any 4f levels.", "By our own rule, a cell is partly crystallised if its cations' strongest Bragg peak is over half a perfect crystal's. Glassy ones have 0.15 to 0.4 of it, and some lie between.", "The hybrid's gaps of these glasses can miss those of real films by about 2 eV either way. Silica's is 9.9 eV against a measured 8.9 (Afanas'ev and Stesmans, 2000), and MgO's barriers on GaN are 2.3 eV for holes and 0.1 for electrons, against a measured 1.2 and 2.8 (Supardan and colleagues, 2019)."], "against_photoemission": "This very pair wasn't compared. In the check's HfO₂ on 4H-SiC, the insulator's conduction edge over the channel's valence edge is 0.23 eV above one group's measured value, and the barrier for holes is 0.57 eV above one group's measured value. This design may miss by another amount.", "quench_ps": 13.8, "partly_crystallised": true, "strongest_bragg_peak_of_the_cations": 0.55, "barriers_ev": {"electrons": 0.535, "holes": 2.427}, "r2scan_gap_at_one_k_point_ev": 2.679, "largest_force_left_ev_angstrom": 0.038, "structure_from_learned_potential": {"lattice_angstrom": [[9.228, 5.328, 0.0], [-9.228, 5.328, 0.0], [0.0, 0.0, 44.602]], "sites_fractional": [["Si", 0.0019, 0.5024, 0.6154], ["Si", 0.1642, 0.8338, 0.6133], ["Si", 0.0015, 0.0026, 0.6138], ["Si", 0.1695, 0.336, 0.6143], ["Si", 0.3332, 0.6668, 0.6156], ["Si", 0.3362, 0.1743, 0.6145], ["Si", 0.5041, 0.5054, 0.6144], ["Si", 0.6671, 0.8347, 0.6152], ["Si", 0.4914, 0.9968, 0.615], ["Si", 0.6667, 0.3365, 0.6158], ["Si", 0.8363, 0.6694, 0.6156], ["Si", 0.8403, 0.1703, 0.6153], ["C", 0.1674, 0.668, 0.6005], ["C", 0.3306, 0.0032, 0.6003], ["C", 0.1676, 0.1684, 0.6002], ["C", 0.3358, 0.5019, 0.6005], ["C", 0.5004, 0.8345, 0.6011], ["C", 0.503, 0.3376, 0.6003], ["C", 0.6705, 0.6705, 0.6008], ["C", 0.8339, 0.0017, 0.6007], ["C", 0.6672, 0.1669, 0.6028], ["C", 0.8341, 0.5018, 0.6015], ["C", 0.9988, 0.8349, 0.6], ["C", 0.0022, 0.3366, 0.6006], ["Si", 0.1668, 0.6666, 0.5582], ["Si", 0.3328, 0.0006, 0.558], ["Si", 0.1668, 0.1667, 0.5579], ["Si", 0.3337, 0.5003, 0.5582], ["Si", 0.5001, 0.8335, 0.5585], ["Si", 0.5006, 0.3341, 0.5581], ["Si", 0.6675, 0.6674, 0.5582], ["Si", 0.8331, 0.0002, 0.5582], ["Si", 0.6669, 0.1667, 0.5589], ["Si", 0.8332, 0.5003, 0.5586], ["Si", 0.9994, 0.8334, 0.5578], ["Si", 0.0002, 0.334, 0.5582], ["C", 0.1667, 0.5, 0.544], ["C", 0.3333, 0.8333, 0.544], ["C", 0.1667, 1.0, 0.544], ["C", 0.3333, 0.3333, 0.544], ["C", 0.5, 0.6667, 0.544], ["C", 0.5, 0.1667, 0.544], ["C", 0.6667, 0.5, 0.544], ["C", 0.8333, 0.8333, 0.544], ["C", 0.6667, 1.0, 0.544], ["C", 0.8333, 0.3333, 0.544], ["C", 0.0, 0.6667, 0.544], ["C", 0.0, 0.1667, 0.544], ["Si", 0.1667, 0.5, 0.5015], ["Si", 0.3333, 0.8333, 0.5015], ["Si", 0.1667, 1.0, 0.5015], ["Si", 0.3333, 0.3333, 0.5015], ["Si", 0.5, 0.6667, 0.5015], ["Si", 0.5, 0.1667, 0.5015], ["Si", 0.6667, 0.5, 0.5015], ["Si", 0.8333, 0.8333, 0.5015], ["Si", 0.6667, 1.0, 0.5015], ["Si", 0.8333, 0.3333, 0.5015], ["Si", 0.0, 0.6667, 0.5015], ["Si", 0.0, 0.1667, 0.5015], ["C", 0.1667, 0.6667, 0.4874], ["C", 0.3333, 0.0, 0.4874], ["C", 0.1667, 0.1667, 0.4874], ["C", 0.3333, 0.5, 0.4874], ["C", 0.5, 0.8333, 0.4874], ["C", 0.5, 0.3333, 0.4874], ["C", 0.6667, 0.6667, 0.4874], ["C", 0.8333, 0.0, 0.4874], ["C", 0.6667, 0.1667, 0.4874], ["C", 0.8333, 0.5, 0.4874], ["C", 0.0, 0.8333, 0.4874], ["C", 0.0, 0.3333, 0.4874], ["Si", 0.1667, 0.6667, 0.445], ["Si", 0.3333, 0.0, 0.445], ["Si", 0.1667, 0.1667, 0.445], ["Si", 0.3333, 0.5, 0.445], ["Si", 0.5, 0.8333, 0.445], ["Si", 0.5, 0.3333, 0.445], ["Si", 0.6667, 0.6667, 0.445], ["Si", 0.8333, 0.0, 0.445], ["Si", 0.6667, 0.1667, 0.445], ["Si", 0.8333, 0.5, 0.445], ["Si", 0.0, 0.8333, 0.445], ["Si", 0.0, 0.3333, 0.445], ["C", 1.0, 0.5, 0.4311], ["C", 0.1667, 0.8333, 0.4311], ["C", 0.0, 0.0, 0.4311], ["C", 0.1667, 0.3333, 0.4311], ["C", 0.3333, 0.6667, 0.4311], ["C", 0.3333, 0.1667, 0.4311], ["C", 0.5, 0.5, 0.4311], ["C", 0.6667, 0.8333, 0.4311], ["C", 0.5, 1.0, 0.4311], ["C", 0.6667, 0.3333, 0.4311], ["C", 0.8333, 0.6667, 0.4311], ["C", 0.8333, 0.1667, 0.4311], ["Si", 1.0, 0.5, 0.3886], ["Si", 0.1667, 0.8333, 0.3886], ["Si", 0.0, 0.0, 0.3886], ["Si", 0.1667, 0.3333, 0.3886], ["Si", 0.3333, 0.6667, 0.3886], ["Si", 0.3333, 0.1667, 0.3886], ["Si", 0.5, 0.5, 0.3886], ["Si", 0.6667, 0.8333, 0.3886], ["Si", 0.5, 1.0, 0.3886], ["Si", 0.6667, 0.3333, 0.3886], ["Si", 0.8333, 0.6667, 0.3886], ["Si", 0.8333, 0.1667, 0.3886], ["C", 0.1667, 0.6667, 0.3745], ["C", 0.3333, 0.0, 0.3745], ["C", 0.1667, 0.1667, 0.3745], ["C", 0.3333, 0.5, 0.3745], ["C", 0.5, 0.8333, 0.3745], ["C", 0.5, 0.3333, 0.3745], ["C", 0.6667, 0.6667, 0.3745], ["C", 0.8333, 0.0, 0.3745], ["C", 0.6667, 0.1667, 0.3745], ["C", 0.8333, 0.5, 0.3745], ["C", 0.0, 0.8333, 0.3745], ["C", 0.0, 0.3333, 0.3745], ["H", 0.1667, 0.6667, 0.3505], ["H", 0.3333, 0.0, 0.3505], ["H", 0.1667, 0.1667, 0.3505], ["H", 0.3333, 0.5, 0.3505], ["H", 0.5, 0.8333, 0.3505], ["H", 0.5, 0.3333, 0.3505], ["H", 0.6667, 0.6667, 0.3505], ["H", 0.8333, 0.0, 0.3505], ["H", 0.6667, 0.1667, 0.3505], ["H", 0.8333, 0.5, 0.3505], ["H", 0.0, 0.8333, 0.3505], ["H", 0.0, 0.3333, 0.3505], ["Si", 0.0006, 0.5008, 0.0003], ["Si", 0.1629, 0.8352, 0.0012], ["Si", 0.0027, 0.0017, 1.0], ["Si", 0.1664, 0.3295, 0.0004], ["Si", 0.328, 0.6694, 0.9999], ["Si", 0.3297, 0.1646, 0.9993], ["Si", 0.4971, 0.5027, 0.9996], ["Si", 0.6681, 0.8344, 0.9995], ["Si", 0.4988, 0.0003, 0.9981], ["Si", 0.6652, 0.3339, 0.0002], ["Si", 0.8329, 0.6649, 0.9994], ["Si", 0.8317, 0.1658, 0.0001], ["C", 0.1638, 0.6675, 0.0149], ["C", 0.3342, 0.0012, 0.0139], ["C", 0.1673, 0.1664, 0.0151], ["C", 0.3309, 0.5013, 0.0134], ["C", 0.5003, 0.8341, 0.0128], ["C", 0.4977, 0.3348, 0.0129], ["C", 0.6662, 0.6668, 0.0132], ["C", 0.8332, 0.9996, 0.0138], ["C", 0.6647, 0.1667, 0.0137], ["C", 0.8326, 0.4997, 0.014], ["C", 0.9947, 0.832, 0.0144], ["C", 0.0002, 0.3327, 0.0134], ["Si", 0.1663, 0.6668, 0.0567], ["Si", 0.3339, 0.0004, 0.0561], ["Si", 0.1669, 0.1665, 0.0567], ["Si", 0.3329, 0.5001, 0.0562], ["Si", 0.5001, 0.8338, 0.0559], ["Si", 0.4993, 0.3335, 0.056], ["Si", 0.6668, 0.6669, 0.0562], ["Si", 0.8332, 0.9997, 0.0563], ["Si", 0.666, 0.1665, 0.0561], ["Si", 0.8334, 0.5002, 0.0564], ["Si", 0.9987, 0.8329, 0.0565], ["Si", 0.0001, 0.3331, 0.0562], ["C", 0.1667, 0.5, 0.0704], ["C", 0.3333, 0.8333, 0.0704], ["C", 0.1667, 1.0, 0.0704], ["C", 0.3333, 0.3333, 0.0704], ["C", 0.5, 0.6667, 0.0704], ["C", 0.5, 0.1667, 0.0704], ["C", 0.6667, 0.5, 0.0704], ["C", 0.8333, 0.8333, 0.0704], ["C", 0.6667, 1.0, 0.0704], ["C", 0.8333, 0.3333, 0.0704], ["C", 0.0, 0.6667, 0.0704], ["C", 0.0, 0.1667, 0.0704], ["Si", 0.1667, 0.5, 0.1129], ["Si", 0.3333, 0.8333, 0.1129], ["Si", 0.1667, 1.0, 0.1129], ["Si", 0.3333, 0.3333, 0.1129], ["Si", 0.5, 0.6667, 0.1129], ["Si", 0.5, 0.1667, 0.1129], ["Si", 0.6667, 0.5, 0.1129], ["Si", 0.8333, 0.8333, 0.1129], ["Si", 0.6667, 1.0, 0.1129], ["Si", 0.8333, 0.3333, 0.1129], ["Si", 0.0, 0.6667, 0.1129], ["Si", 0.0, 0.1667, 0.1129], ["C", 0.1667, 0.6667, 0.127], ["C", 0.3333, 0.0, 0.127], ["C", 0.1667, 0.1667, 0.127], ["C", 0.3333, 0.5, 0.127], ["C", 0.5, 0.8333, 0.127], ["C", 0.5, 0.3333, 0.127], ["C", 0.6667, 0.6667, 0.127], ["C", 0.8333, 0.0, 0.127], ["C", 0.6667, 0.1667, 0.127], ["C", 0.8333, 0.5, 0.127], ["C", 0.0, 0.8333, 0.127], ["C", 0.0, 0.3333, 0.127], ["Si", 0.1667, 0.6667, 0.1694], ["Si", 0.3333, 0.0, 0.1694], ["Si", 0.1667, 0.1667, 0.1694], ["Si", 0.3333, 0.5, 0.1694], ["Si", 0.5, 0.8333, 0.1694], ["Si", 0.5, 0.3333, 0.1694], ["Si", 0.6667, 0.6667, 0.1694], ["Si", 0.8333, 0.0, 0.1694], ["Si", 0.6667, 0.1667, 0.1694], ["Si", 0.8333, 0.5, 0.1694], ["Si", 0.0, 0.8333, 0.1694], ["Si", 0.0, 0.3333, 0.1694], ["C", 1.0, 0.5, 0.1833], ["C", 0.1667, 0.8333, 0.1833], ["C", 0.0, 0.0, 0.1833], ["C", 0.1667, 0.3333, 0.1833], ["C", 0.3333, 0.6667, 0.1833], ["C", 0.3333, 0.1667, 0.1833], ["C", 0.5, 0.5, 0.1833], ["C", 0.6667, 0.8333, 0.1833], ["C", 0.5, 1.0, 0.1833], ["C", 0.6667, 0.3333, 0.1833], ["C", 0.8333, 0.6667, 0.1833], ["C", 0.8333, 0.1667, 0.1833], ["Si", 1.0, 0.5, 0.2258], ["Si", 0.1667, 0.8333, 0.2258], ["Si", 0.0, 0.0, 0.2258], ["Si", 0.1667, 0.3333, 0.2258], ["Si", 0.3333, 0.6667, 0.2258], ["Si", 0.3333, 0.1667, 0.2258], ["Si", 0.5, 0.5, 0.2258], ["Si", 0.6667, 0.8333, 0.2258], ["Si", 0.5, 1.0, 0.2258], ["Si", 0.6667, 0.3333, 0.2258], ["Si", 0.8333, 0.6667, 0.2258], ["Si", 0.8333, 0.1667, 0.2258], ["C", 0.1667, 0.6667, 0.2399], ["C", 0.3333, 0.0, 0.2399], ["C", 0.1667, 0.1667, 0.2399], ["C", 0.3333, 0.5, 0.2399], ["C", 0.5, 0.8333, 0.2399], ["C", 0.5, 0.3333, 0.2399], ["C", 0.6667, 0.6667, 0.2399], ["C", 0.8333, 0.0, 0.2399], ["C", 0.6667, 0.1667, 0.2399], ["C", 0.8333, 0.5, 0.2399], ["C", 0.0, 0.8333, 0.2399], ["C", 0.0, 0.3333, 0.2399], ["H", 0.1667, 0.6667, 0.2639], ["H", 0.3333, 0.0, 0.2639], ["H", 0.1667, 0.1667, 0.2639], ["H", 0.3333, 0.5, 0.2639], ["H", 0.5, 0.8333, 0.2639], ["H", 0.5, 0.3333, 0.2639], ["H", 0.6667, 0.6667, 0.2639], ["H", 0.8333, 0.0, 0.2639], ["H", 0.6667, 0.1667, 0.2639], ["H", 0.8333, 0.5, 0.2639], ["H", 0.0, 0.8333, 0.2639], ["H", 0.0, 0.3333, 0.2639], ["O", 0.7663, 0.2735, 0.912], ["O", 0.1323, 0.4925, 0.8528], ["O", 0.8888, 0.1671, 0.7627], ["Hf", 0.0373, 0.1894, 0.6813], ["O", 0.2468, 0.2457, 0.755], ["O", 0.852, 0.6824, 0.6532], ["O", 0.6711, 0.0975, 0.8273], ["O", 0.152, 0.8397, 0.9658], ["O", 0.7405, 0.2035, 0.7213], ["O", 0.9411, 0.0605, 0.9148], ["Hf", 0.5225, 0.4189, 0.8764], ["Hf", 0.5087, 0.3666, 0.6819], ["O", 0.5451, 0.9079, 0.7089], ["O", 0.8523, 0.0168, 0.7042], ["Hf", 0.7249, 0.1925, 0.8682], ["O", 0.6418, 0.4422, 0.7189], ["Dy", 0.5933, 0.6809, 0.8005], ["Dy", 0.4762, 0.6726, 0.6859], ["O", 0.4668, 0.9914, 0.6512], ["O", 0.0725, 0.3403, 0.7129], ["O", 0.9319, 0.5423, 0.7201], ["O", 0.4828, 0.1767, 0.6993], ["Dy", 0.2148, 0.5765, 0.8048], ["O", 0.125, 0.091, 0.8752], ["Hf", 0.031, 0.6616, 0.6817], ["Hf", 0.0496, 0.8479, 0.812], ["O", 0.6172, 0.5493, 0.8406], ["O", 0.1586, 0.3302, 0.9055], ["O", 0.6971, 0.7164, 0.7121], ["Hf", 0.1535, 0.165, 0.9324], ["O", 0.9954, 0.4992, 0.9635], ["O", 0.9841, 0.8168, 0.7665], ["Hf", 0.1268, 0.016, 0.7465], ["O", 0.3114, 0.9769, 0.9042], ["O", 0.4967, 0.5223, 0.962], ["Hf", 0.2607, 0.4323, 0.7386], ["O", 0.4569, 0.7544, 0.8291], ["O", 0.1635, 0.0516, 0.7934], ["O", 0.383, 0.4337, 0.7034], ["Hf", 0.7552, 0.011, 0.9311], ["O", 0.1493, 0.8294, 0.65], ["Dy", 0.3072, 0.5136, 0.932], ["O", 0.9978, 0.7746, 0.8594], ["Hf", 0.6645, 0.6478, 0.9341], ["O", 0.1126, 0.4624, 0.7648], ["Hf", 0.3612, 0.8343, 0.7368], ["O", 0.2734, 0.9555, 0.8337], ["Dy", 0.5572, 0.2314, 0.7464], ["O", 0.7172, 0.8094, 0.904], ["O", 0.337, 0.6633, 0.6515], ["Hf", 0.1222, 0.2939, 0.8612], ["O", 0.6941, 0.5028, 0.9092], ["O", 0.0217, 0.0183, 0.9641], ["Dy", 0.8675, 0.0871, 0.8079], ["O", 0.6926, 0.8914, 0.778], ["O", 0.3243, 0.6869, 0.9021], ["Hf", 0.0027, 0.583, 0.8599], ["O", 0.1633, 0.3237, 0.6505], ["O", 0.4885, 0.5615, 0.9004], ["O", 0.8895, 0.8987, 0.8244], ["O", 0.8185, 0.6461, 0.9615], ["O", 0.5374, 0.0191, 0.7607], ["Hf", 0.8056, 0.6337, 0.7364], ["Dy", 0.708, 0.4337, 0.8091], ["Dy", 0.2142, 0.7701, 0.9289], ["O", 0.8157, 0.4072, 0.8519], ["O", 0.6578, 0.3347, 0.653], ["O", 0.5371, 0.2223, 0.8702], ["O", 0.666, 0.3379, 0.9631], ["O", 0.5191, 0.5147, 0.6512], ["O", 0.1762, 0.321, 0.9632], ["O", 0.3669, 0.2542, 0.9074], ["Dy", 0.5086, 0.7668, 0.8773], ["O", 0.6782, 0.8328, 0.9612], ["Dy", 0.4567, 0.9527, 0.8076], ["O", 0.8554, 0.1726, 0.6526], ["Dy", 0.4965, 0.1645, 0.9313], ["O", 0.2223, 0.7743, 0.702], ["O", 0.1102, 0.2654, 0.8155], ["Hf", 0.8387, 0.8431, 0.6802], ["O", 0.8232, 0.1538, 0.9637], ["O", 0.3374, 0.3061, 0.8484], ["O", 0.002, 0.511, 0.652], ["O", 0.4889, 0.2677, 0.7941], ["Dy", 0.6546, 0.1365, 0.6762], ["Dy", 0.2738, 0.0044, 0.6826], ["O", 0.0064, 0.5991, 0.9058], ["O", 0.9951, 0.0045, 0.6513], ["Hf", 0.3087, 0.0869, 0.8692], ["Hf", 0.9232, 0.3641, 0.7429], ["O", 0.3456, 0.193, 0.6513], ["O", 0.6726, 0.827, 0.6526], ["O", 0.3244, 0.1646, 0.9623], ["O", 0.7132, 0.5952, 0.7775], ["O", 0.7767, 0.3685, 0.7704], ["O", 0.9735, 0.8006, 0.7059], ["O", 0.2974, 0.7783, 0.7797], ["O", 0.3714, 0.4923, 0.7871], ["O", 0.1407, 0.0998, 0.7037], ["Hf", 0.3005, 0.2755, 0.7996], ["Hf", 0.7154, 0.0056, 0.7399], ["O", 0.6287, 0.0017, 0.8944], ["O", 0.905, 0.1658, 0.8595], ["O", 0.3119, 0.6713, 0.9635], ["O", 0.0353, 0.6429, 0.8151], ["Hf", 0.8415, 0.4605, 0.9333], ["Dy", 0.91, 0.911, 0.8738], ["O", 0.3695, 0.6479, 0.7318], ["O", 0.291, 0.9953, 0.738], ["O", 0.5012, 0.0034, 0.9612]]}, "structure_after_r2scan": {"lattice_angstrom": [[9.228, 5.328, 0.0], [-9.228, 5.328, 0.0], [0.0, 0.0, 44.602]], "sites_fractional": [["Si", 0.0024, 0.501, 0.615], ["Si", 0.1646, 0.8322, 0.6133], ["Si", 0.0017, 0.0007, 0.6136], ["Si", 0.1699, 0.3345, 0.6141], ["Si", 0.3339, 0.6655, 0.6155], ["Si", 0.3367, 0.1726, 0.6146], ["Si", 0.5044, 0.5033, 0.6142], ["Si", 0.6677, 0.8328, 0.615], ["Si", 0.4924, 0.9956, 0.6149], ["Si", 0.668, 0.3347, 0.6154], ["Si", 0.8365, 0.6676, 0.6151], ["Si", 0.8415, 0.1688, 0.6152], ["C", 0.1682, 0.667, 0.6004], ["C", 0.3313, 0.0017, 0.6004], ["C", 0.1681, 0.167, 0.6003], ["C", 0.3361, 0.5005, 0.6006], ["C", 0.5011, 0.8335, 0.6011], ["C", 0.5034, 0.3359, 0.6003], ["C", 0.6704, 0.6687, 0.6006], ["C", 0.8343, 0.0001, 0.6007], ["C", 0.6682, 0.1655, 0.6027], ["C", 0.8345, 0.5002, 0.6012], ["C", 0.9995, 0.8336, 0.5999], ["C", 0.0029, 0.3355, 0.6005], ["Si", 0.167, 0.6664, 0.5582], ["Si", 0.3327, 0.0003, 0.5581], ["Si", 0.167, 0.1665, 0.558], ["Si", 0.3337, 0.5, 0.5582], ["Si", 0.5002, 0.8332, 0.5585], ["Si", 0.5006, 0.3338, 0.5581], ["Si", 0.6675, 0.6671, 0.5582], ["Si", 0.8331, 0.9998, 0.5582], ["Si", 0.6671, 0.1663, 0.5589], ["Si", 0.8332, 0.5001, 0.5584], ["Si", 0.9995, 0.8332, 0.5578], ["Si", 0.0005, 0.3339, 0.5582], ["C", 0.1667, 0.5, 0.544], ["C", 0.3333, 0.8333, 0.544], ["C", 0.1667, 1.0, 0.544], ["C", 0.3333, 0.3333, 0.544], ["C", 0.5, 0.6667, 0.544], ["C", 0.5, 0.1667, 0.544], ["C", 0.6667, 0.5, 0.544], ["C", 0.8333, 0.8333, 0.544], ["C", 0.6667, 1.0, 0.544], ["C", 0.8333, 0.3333, 0.544], ["C", 0.0, 0.6667, 0.544], ["C", 0.0, 0.1667, 0.544], ["Si", 0.1667, 0.5, 0.5015], ["Si", 0.3333, 0.8333, 0.5015], ["Si", 0.1667, 1.0, 0.5015], ["Si", 0.3333, 0.3333, 0.5015], ["Si", 0.5, 0.6667, 0.5015], ["Si", 0.5, 0.1667, 0.5015], ["Si", 0.6667, 0.5, 0.5015], ["Si", 0.8333, 0.8333, 0.5015], ["Si", 0.6667, 1.0, 0.5015], ["Si", 0.8333, 0.3333, 0.5015], ["Si", 0.0, 0.6667, 0.5015], ["Si", 0.0, 0.1667, 0.5015], ["C", 0.1667, 0.6667, 0.4874], ["C", 0.3333, 0.0, 0.4874], ["C", 0.1667, 0.1667, 0.4874], ["C", 0.3333, 0.5, 0.4874], ["C", 0.5, 0.8333, 0.4874], ["C", 0.5, 0.3333, 0.4874], ["C", 0.6667, 0.6667, 0.4874], ["C", 0.8333, 0.0, 0.4874], ["C", 0.6667, 0.1667, 0.4874], ["C", 0.8333, 0.5, 0.4874], ["C", 0.0, 0.8333, 0.4874], ["C", 0.0, 0.3333, 0.4874], ["Si", 0.1667, 0.6667, 0.445], ["Si", 0.3333, 0.0, 0.445], ["Si", 0.1667, 0.1667, 0.445], ["Si", 0.3333, 0.5, 0.445], ["Si", 0.5, 0.8333, 0.445], ["Si", 0.5, 0.3333, 0.445], ["Si", 0.6667, 0.6667, 0.445], ["Si", 0.8333, 0.0, 0.445], ["Si", 0.6667, 0.1667, 0.445], ["Si", 0.8333, 0.5, 0.445], ["Si", 0.0, 0.8333, 0.445], ["Si", 0.0, 0.3333, 0.445], ["C", 1.0, 0.5, 0.4311], ["C", 0.1667, 0.8333, 0.4311], ["C", 0.0, 0.0, 0.4311], ["C", 0.1667, 0.3333, 0.4311], ["C", 0.3333, 0.6667, 0.4311], ["C", 0.3333, 0.1667, 0.4311], ["C", 0.5, 0.5, 0.4311], ["C", 0.6667, 0.8333, 0.4311], ["C", 0.5, 1.0, 0.4311], ["C", 0.6667, 0.3333, 0.4311], ["C", 0.8333, 0.6667, 0.4311], ["C", 0.8333, 0.1667, 0.4311], ["Si", 1.0, 0.5, 0.3886], ["Si", 0.1667, 0.8333, 0.3886], ["Si", 0.0, 0.0, 0.3886], ["Si", 0.1667, 0.3333, 0.3886], ["Si", 0.3333, 0.6667, 0.3886], ["Si", 0.3333, 0.1667, 0.3886], ["Si", 0.5, 0.5, 0.3886], ["Si", 0.6667, 0.8333, 0.3886], ["Si", 0.5, 1.0, 0.3886], ["Si", 0.6667, 0.3333, 0.3886], ["Si", 0.8333, 0.6667, 0.3886], ["Si", 0.8333, 0.1667, 0.3886], ["C", 0.1667, 0.6667, 0.3745], ["C", 0.3333, 0.0, 0.3745], ["C", 0.1667, 0.1667, 0.3745], ["C", 0.3333, 0.5, 0.3745], ["C", 0.5, 0.8333, 0.3745], ["C", 0.5, 0.3333, 0.3745], ["C", 0.6667, 0.6667, 0.3745], ["C", 0.8333, 0.0, 0.3745], ["C", 0.6667, 0.1667, 0.3745], ["C", 0.8333, 0.5, 0.3745], ["C", 0.0, 0.8333, 0.3745], ["C", 0.0, 0.3333, 0.3745], ["H", 0.1667, 0.6667, 0.3505], ["H", 0.3333, 0.0, 0.3505], ["H", 0.1667, 0.1667, 0.3505], ["H", 0.3333, 0.5, 0.3505], ["H", 0.5, 0.8333, 0.3505], ["H", 0.5, 0.3333, 0.3505], ["H", 0.6667, 0.6667, 0.3505], ["H", 0.8333, 0.0, 0.3505], ["H", 0.6667, 0.1667, 0.3505], ["H", 0.8333, 0.5, 0.3505], ["H", 0.0, 0.8333, 0.3505], ["H", 0.0, 0.3333, 0.3505], ["Si", 0.0004, 0.4988, 0.0005], ["Si", 0.161, 0.8334, 0.0006], ["Si", 0.0006, 0.0013, 0.0002], ["Si", 0.1662, 0.3294, 0.0004], ["Si", 0.3279, 0.6681, 0.9998], ["Si", 0.3304, 0.1633, 0.9995], ["Si", 0.4965, 0.5011, 0.9996], ["Si", 0.6678, 0.8326, 0.9996], ["Si", 0.4954, 0.9977, 0.9982], ["Si", 0.6663, 0.3332, 0.9999], ["Si", 0.8332, 0.6633, 0.9997], ["Si", 0.8301, 0.1632, 0.9995], ["C", 0.1638, 0.6668, 0.0147], ["C", 0.3318, 0.9989, 0.014], ["C", 0.1672, 0.1656, 0.0147], ["C", 0.3307, 0.5005, 0.0134], ["C", 0.5, 0.8328, 0.0126], ["C", 0.4981, 0.3337, 0.0127], ["C", 0.6659, 0.6651, 0.0132], ["C", 0.8319, 0.9985, 0.0139], ["C", 0.6638, 0.165, 0.0132], ["C", 0.8329, 0.4985, 0.0141], ["C", 0.9945, 0.8318, 0.0142], ["C", 0.999, 0.3302, 0.0133], ["Si", 0.1661, 0.6667, 0.0565], ["Si", 0.3333, 1.0, 0.0562], ["Si", 0.1669, 0.1663, 0.0566], ["Si", 0.3328, 0.5, 0.0562], ["Si", 0.5001, 0.8336, 0.0558], ["Si", 0.4994, 0.3333, 0.0559], ["Si", 0.6668, 0.6665, 0.0562], ["Si", 0.8329, 0.9995, 0.0563], ["Si", 0.6658, 0.166, 0.0559], ["Si", 0.8334, 0.4999, 0.0564], ["Si", 0.9985, 0.8328, 0.0564], ["Si", 0.9997, 0.3325, 0.0562], ["C", 0.1667, 0.5, 0.0704], ["C", 0.3333, 0.8333, 0.0704], ["C", 0.1667, 1.0, 0.0704], ["C", 0.3333, 0.3333, 0.0704], ["C", 0.5, 0.6667, 0.0704], ["C", 0.5, 0.1667, 0.0704], ["C", 0.6667, 0.5, 0.0704], ["C", 0.8333, 0.8333, 0.0704], ["C", 0.6667, 1.0, 0.0704], ["C", 0.8333, 0.3333, 0.0704], ["C", 0.0, 0.6667, 0.0704], ["C", 0.0, 0.1667, 0.0704], ["Si", 0.1667, 0.5, 0.1129], ["Si", 0.3333, 0.8333, 0.1129], ["Si", 0.1667, 1.0, 0.1129], ["Si", 0.3333, 0.3333, 0.1129], ["Si", 0.5, 0.6667, 0.1129], ["Si", 0.5, 0.1667, 0.1129], ["Si", 0.6667, 0.5, 0.1129], ["Si", 0.8333, 0.8333, 0.1129], ["Si", 0.6667, 1.0, 0.1129], ["Si", 0.8333, 0.3333, 0.1129], ["Si", 0.0, 0.6667, 0.1129], ["Si", 0.0, 0.1667, 0.1129], ["C", 0.1667, 0.6667, 0.127], ["C", 0.3333, 0.0, 0.127], ["C", 0.1667, 0.1667, 0.127], ["C", 0.3333, 0.5, 0.127], ["C", 0.5, 0.8333, 0.127], ["C", 0.5, 0.3333, 0.127], ["C", 0.6667, 0.6667, 0.127], ["C", 0.8333, 0.0, 0.127], ["C", 0.6667, 0.1667, 0.127], ["C", 0.8333, 0.5, 0.127], ["C", 0.0, 0.8333, 0.127], ["C", 0.0, 0.3333, 0.127], ["Si", 0.1667, 0.6667, 0.1694], ["Si", 0.3333, 0.0, 0.1694], ["Si", 0.1667, 0.1667, 0.1694], ["Si", 0.3333, 0.5, 0.1694], ["Si", 0.5, 0.8333, 0.1694], ["Si", 0.5, 0.3333, 0.1694], ["Si", 0.6667, 0.6667, 0.1694], ["Si", 0.8333, 0.0, 0.1694], ["Si", 0.6667, 0.1667, 0.1694], ["Si", 0.8333, 0.5, 0.1694], ["Si", 0.0, 0.8333, 0.1694], ["Si", 0.0, 0.3333, 0.1694], ["C", 1.0, 0.5, 0.1833], ["C", 0.1667, 0.8333, 0.1833], ["C", 0.0, 0.0, 0.1833], ["C", 0.1667, 0.3333, 0.1833], ["C", 0.3333, 0.6667, 0.1833], ["C", 0.3333, 0.1667, 0.1833], ["C", 0.5, 0.5, 0.1833], ["C", 0.6667, 0.8333, 0.1833], ["C", 0.5, 1.0, 0.1833], ["C", 0.6667, 0.3333, 0.1833], ["C", 0.8333, 0.6667, 0.1833], ["C", 0.8333, 0.1667, 0.1833], ["Si", 1.0, 0.5, 0.2258], ["Si", 0.1667, 0.8333, 0.2258], ["Si", 0.0, 0.0, 0.2258], ["Si", 0.1667, 0.3333, 0.2258], ["Si", 0.3333, 0.6667, 0.2258], ["Si", 0.3333, 0.1667, 0.2258], ["Si", 0.5, 0.5, 0.2258], ["Si", 0.6667, 0.8333, 0.2258], ["Si", 0.5, 1.0, 0.2258], ["Si", 0.6667, 0.3333, 0.2258], ["Si", 0.8333, 0.6667, 0.2258], ["Si", 0.8333, 0.1667, 0.2258], ["C", 0.1667, 0.6667, 0.2399], ["C", 0.3333, 0.0, 0.2399], ["C", 0.1667, 0.1667, 0.2399], ["C", 0.3333, 0.5, 0.2399], ["C", 0.5, 0.8333, 0.2399], ["C", 0.5, 0.3333, 0.2399], ["C", 0.6667, 0.6667, 0.2399], ["C", 0.8333, 0.0, 0.2399], ["C", 0.6667, 0.1667, 0.2399], ["C", 0.8333, 0.5, 0.2399], ["C", 0.0, 0.8333, 0.2399], ["C", 0.0, 0.3333, 0.2399], ["H", 0.1667, 0.6667, 0.2639], ["H", 0.3333, 0.0, 0.2639], ["H", 0.1667, 0.1667, 0.2639], ["H", 0.3333, 0.5, 0.2639], ["H", 0.5, 0.8333, 0.2639], ["H", 0.5, 0.3333, 0.2639], ["H", 0.6667, 0.6667, 0.2639], ["H", 0.8333, 0.0, 0.2639], ["H", 0.6667, 0.1667, 0.2639], ["H", 0.8333, 0.5, 0.2639], ["H", 0.0, 0.8333, 0.2639], ["H", 0.0, 0.3333, 0.2639], ["O", 0.7705, 0.2816, 0.9112], ["O", 0.1502, 0.4908, 0.8528], ["O", 0.8971, 0.1623, 0.7627], ["Hf", 0.0419, 0.184, 0.6809], ["O", 0.2566, 0.2416, 0.7547], ["O", 0.8511, 0.679, 0.6526], ["O", 0.6822, 0.0956, 0.8278], ["O", 0.1461, 0.8357, 0.9651], ["O", 0.7479, 0.2003, 0.7214], ["O", 0.9669, 0.0565, 0.9119], ["Hf", 0.5329, 0.42, 0.8764], ["Hf", 0.5147, 0.3626, 0.6812], ["O", 0.5518, 0.9053, 0.7084], ["O", 0.8571, 0.0129, 0.7039], ["Hf", 0.7403, 0.194, 0.8684], ["O", 0.6504, 0.4389, 0.7184], ["Dy", 0.6091, 0.6795, 0.801], ["Dy", 0.4784, 0.6669, 0.685], ["O", 0.4695, 0.9907, 0.6513], ["O", 0.0796, 0.3348, 0.7129], ["O", 0.9393, 0.537, 0.72], ["O", 0.4902, 0.1745, 0.6993], ["Dy", 0.2294, 0.5721, 0.8048], ["O", 0.1342, 0.0841, 0.867], ["Hf", 0.0377, 0.6586, 0.6815], ["Hf", 0.0621, 0.8449, 0.8119], ["O", 0.633, 0.5494, 0.8411], ["O", 0.1723, 0.3257, 0.9049], ["O", 0.701, 0.7121, 0.7124], ["Hf", 0.1655, 0.1688, 0.9342], ["O", 0.9971, 0.4944, 0.9639], ["O", 0.9951, 0.8134, 0.7666], ["Hf", 0.1356, 0.0129, 0.7465], ["O", 0.325, 0.9783, 0.9028], ["O", 0.4957, 0.5192, 0.9619], ["Hf", 0.2683, 0.4282, 0.7382], ["O", 0.4711, 0.752, 0.8295], ["O", 0.1723, 0.0486, 0.7935], ["O", 0.3892, 0.429, 0.7032], ["Hf", 0.7828, 0.004, 0.9312], ["O", 0.1502, 0.8271, 0.65], ["Dy", 0.312, 0.5148, 0.9312], ["O", 0.0143, 0.7725, 0.8589], ["Hf", 0.667, 0.6433, 0.9348], ["O", 0.1213, 0.4585, 0.765], ["Hf", 0.3694, 0.8306, 0.7363], ["O", 0.2911, 0.9541, 0.8329], ["Dy", 0.5674, 0.2286, 0.7463], ["O", 0.7318, 0.8069, 0.9047], ["O", 0.3375, 0.6612, 0.6514], ["Hf", 0.1348, 0.2879, 0.8604], ["O", 0.7014, 0.5043, 0.9093], ["O", 0.0111, 0.02, 0.9638], ["Dy", 0.8768, 0.0831, 0.808], ["O", 0.7012, 0.8885, 0.7779], ["O", 0.3357, 0.6902, 0.9015], ["Hf", 0.0233, 0.5821, 0.86], ["O", 0.1654, 0.3212, 0.6504], ["O", 0.4962, 0.5625, 0.9004], ["O", 0.8916, 0.8876, 0.8236], ["O", 0.8212, 0.6435, 0.9617], ["O", 0.5465, 0.016, 0.7604], ["Hf", 0.8118, 0.6281, 0.736], ["Dy", 0.715, 0.4247, 0.8098], ["Dy", 0.2324, 0.7797, 0.9296], ["O", 0.8375, 0.407, 0.8513], ["O", 0.6606, 0.3307, 0.6527], ["O", 0.5513, 0.2278, 0.868], ["O", 0.6702, 0.3382, 0.9628], ["O", 0.5199, 0.511, 0.6511], ["O", 0.1791, 0.3233, 0.9632], ["O", 0.3743, 0.2489, 0.9065], ["Dy", 0.5235, 0.7703, 0.8777], ["O", 0.6818, 0.8284, 0.9614], ["Dy", 0.4698, 0.947, 0.8073], ["O", 0.8582, 0.1703, 0.6524], ["Dy", 0.5086, 0.1655, 0.9313], ["O", 0.2288, 0.771, 0.7017], ["O", 0.1207, 0.2657, 0.8145], ["Hf", 0.8401, 0.8364, 0.6798], ["O", 0.8217, 0.1473, 0.9629], ["O", 0.3518, 0.3129, 0.8476], ["O", 0.0031, 0.5082, 0.6516], ["O", 0.4976, 0.2636, 0.7939], ["Dy", 0.6595, 0.1329, 0.6762], ["Dy", 0.2821, 0.0008, 0.6824], ["O", 0.0214, 0.6017, 0.9061], ["O", 0.996, 0.0006, 0.6512], ["Hf", 0.3229, 0.0876, 0.8677], ["Hf", 0.9329, 0.3609, 0.7429], ["O", 0.348, 0.1896, 0.6515], ["O", 0.6742, 0.8243, 0.6525], ["O", 0.3271, 0.1629, 0.9623], ["O", 0.7234, 0.5875, 0.7777], ["O", 0.7858, 0.3624, 0.7708], ["O", 0.9749, 0.7921, 0.7054], ["O", 0.3117, 0.7721, 0.7792], ["O", 0.3851, 0.4905, 0.7863], ["O", 0.1449, 0.0923, 0.7036], ["Hf", 0.3104, 0.2734, 0.7991], ["Hf", 0.7236, 0.0029, 0.7397], ["O", 0.6527, 0.0041, 0.8959], ["O", 0.9169, 0.167, 0.8591], ["O", 0.3146, 0.6701, 0.9633], ["O", 0.0568, 0.6447, 0.8154], ["Hf", 0.8512, 0.4663, 0.9331], ["Dy", 0.9215, 0.9008, 0.8725], ["O", 0.3722, 0.6424, 0.7305], ["O", 0.2983, 0.9906, 0.7376], ["O", 0.4859, 0.9961, 0.9613]]}, "definitions": "The barrier for holes is the channel's valence edge less the insulator's, and that for electrons is the insulator's conduction edge less the channel's. By our own rule, the glass's valence edge passes over one filled level for every 20 anions, which in oxides usually puts it 0.2 to 0.7 eV under the highest, and with nitrogen can put it further. Its conduction edge passes over up to as many empty levels that are spread over fewer than ten atoms.", "run_times": ["r²SCAN and HSE06 on the channel's crystal in our DFT code (8 atoms): 8 s on 16 vCPUs (Intel Xeon).", "melt, quench and vibrations of the glass with PET-MAD, 6 runs (98 atoms): 1,122 to 1,716 s each on 4 vCPUs (AMD EPYC, Intel Xeon).", "r²SCAN relaxation of the glass in our DFT code, 6 runs (98 atoms): 154 to 980 s each on 16 vCPUs (Intel Xeon).", "levels of the glass in our DFT code, once with HSE06 and twice with dielectric-dependent PBE0, 6 runs (98 atoms): 552 to 816 s each on 16 vCPUs (AMD EPYC, Intel Xeon).", "melt and quench of the insulator on the channel with PET-MAD, 10 runs (278 atoms): 768 to 1,799 s each on 16 vCPUs (AMD EPYC, Intel Xeon).", "r²SCAN relaxation of the stack in our DFT code, 10 runs (374 atoms): 291 to 615 s each on 16 vCPUs (AMD EPYC, Intel Xeon)."]}